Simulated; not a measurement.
{"formula": "MoO3", "space_group": "P2_1/m", "property": "orbital make-up of the electronic states", "method": {"name": "r²SCAN+rVV10, with Löwdin's projections of the states", "program": "our DFT code", "known_error": "In our tests on 61 crystals, our DFT code and VASP agreed within 0.05 eV on a centre and 1 point on a share nine times in ten, but another choice of orbitals often changes a share by 10 to 60% of itself, and typically moves a centre by 0.1 eV, or by 0.3 for an early metal's d and 0.7 for a metal's p."}, "notes": ["Our DFT code projects the states on free atoms' orbitals, made orthogonal by Löwdin's method, and our own script averages over energy, so counts and shares are approximate.", "A shell's centre is the mean energy of the middle 80% of its filled states, over all its element's atoms, and its marks are the means around their 10% and 90% points. Its count includes its share of the bonds, so a formally empty shell has one too.", "What a shell has below the lowest energy that is counted, as in the 2s bands of N, O and F, is left out, so its count can be short.", "Energies are from the valence-band top, and states are counted down to −12 eV. A shell may have gaps between its marks, so its centre is a mean and needn't be a level. Weight in a distant band can pull a mark far out, and the centre too.", "The shares of the highest filled and the lowest empty state are means over any states that are degenerate with them. Those within 0.3 eV can differ, since a flatter band nearby can outweigh that state.", "The rest of the states lies in shells that aren't named, such as most elements' outer s, or in no orbital, as between the atoms. Most metals' empty p shells aren't projected on, so their neighbours' counts and shares take in part of that weight.", "The remaining notes are on the crystal's structure and ground state.", "The gap in r²SCAN+rVV10 is typically 20 to 30% too narrow, by our tests."], "caution": "The crystal's structure or ground state is in some doubt; see the notes after the results.", "structure": {"cell": {"a": 3.906, "b": 3.677, "c": 7.077, "beta": 103.55}, "sites": [["Mo", "2e", 0.1672, 0.25, 0.2102], ["O", "2e", 0.2275, 0.25, 0.4517], ["O", "2e", 0.5961, 0.25, 0.1778], ["O", "2e", 0.9438, 0.25, 0.8674]], "relaxed_in": "r²SCAN+rVV10", "starting_structure": "a calculated one from the Materials Project"}, "values": {"filled_shells": {"Mo 4d": {"electrons_per_atom": 3.4, "centre_eV": -4.15, "lower_mark_eV": -5.7, "upper_mark_eV": -2.3}, "O 2p": {"electrons_per_atom": 4.7, "centre_eV": -2.57, "lower_mark_eV": -5.3, "upper_mark_eV": -0.7}}, "shares_within_0.3_eV_of_the_valence_band_top_percent": {"O 2p": 98, "Mo 4d": 1, "the rest": 1}, "shares_within_0.3_eV_of_the_conduction_band_bottom_percent": {"Mo 4d": 67, "O 2p": 32, "the rest": 2}, "shares_of_the_highest_filled_state_percent": {"O 2p": 99, "the rest": 1}, "shares_of_the_lowest_empty_state_percent": {"Mo 4d": 67, "O 2p": 32, "the rest": 1}}, "ground_state": {"method": "r²SCAN+rVV10", "program": "our DFT code", "energy_above_hull_meV_per_atom": 24, "magnetic_order": "none"}, "notes_on_the_results": {"notes": ["The remaining notes are on the crystal's structure and ground state.", "The crystal lies 24 meV per atom above another structure of this formula, in space group P2_1/c."]}, "run_times": {"this_property": ["Our DFT code, r²SCAN+rVV10 single point with density of states (8 atoms, 196 k-points, 1,800-point k-mesh for the density of states): 7 s on 16 vCPUs (AMD EPYC)."]}}